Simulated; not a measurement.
{"formula": "La2Ag2Zn", "space_group": "C2/m", "property": "magnetic moments under pressure", "method": {"name": "r²SCAN, from cells of slightly less and more volume with the shape and atoms relaxed, at 0 K", "program": "dft", "known_error": "In our tests of r²SCAN on three strongly magnetic metals, the net moment's fall with pressure was within 12% of the measured one in two of them, but three times too small in YFe₂, and in 29 crystals whose d ln m/d ln V was 1 or more, another meta-GGA found no magnetic order in half, and typically differed by a factor of two in the rest."}, "caution": "Some of these results are doubtful; see the notes after them.", "values": {"log_moment_slope_with_log_volume": null, "hydrostatic_bulk_modulus_GPa": 52.4}, "structure": {"cell": {"a": 10.924, "b": 4.6, "c": 11.35, "beta": 115.93}, "sites": [["La", "4i", 0.0236, 0, 0.3459], ["La", "4i", 0.1963, 0, 0.114], ["Ag", "4i", 0.3529, 0, 0.4353], ["Ag", "4i", 0.4888, 0, 0.1196], ["Zn", "4i", 0.2731, 0, 0.6547]], "relaxed_in": "r²SCAN", "starting_structure": "a calculated one from the Alexandria database"}, "ground_state": {"method": "r²SCAN", "program": "dft", "energy_above_hull_meV_per_atom": 25, "magnetic_order": "ferromagnetic", "kind_of_order_is_decided_in_this_method": false}, "notes_on_the_results": {"notes": ["With 2% less and more volume (steps of 0.02 in ln V), and the shape and atoms relaxed, in the same magnetic order, the pressure changes by +1.10 and −0.99 GPa, which is a bulk modulus of 52.4 GPa. Each 1% of volume changes a by 0.53%, b by 0.16% and c by 0.39%, and the angles too.", "The integral of the spin density's size, which is 0.06 μB per atom, changes by −10.47% when squeezed and by +5.32% when stretched. Those make no single slope, as where the spin state changes. The squeezed side alone gives a d ln m/d ln V of 5.23 and the stretched side 2.66, and neither counts as a result.", "The remaining notes are on the crystal's structure and ground state.", "The magnetic order is undecided, since a rougher run with opposed spins, which are slight within the atomic spheres, ended near or below parallel spins and wasn't followed up. DFT often gives a metal weak moments that the real one lacks, so this one's may not be real."]}, "run_times": {"this_property": ["r²SCAN relaxation in a fixed cell, 9 runs (10 atoms, 450 k-points, spin-polarised): from 87 s to 6.9 min (both of those: 3 steps) on 16 vCPUs, summing to 37 min."]}}